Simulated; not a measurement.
{"formula": "C10H16N6S", "space_group": "P-1", "property": "Bader charges", "method": {"name": "r²SCAN+rVV10, with Bader's analysis of the density", "program": "our DFT code", "known_error": "In our tests on over 100 crystals, our DFT code's and VASP's mean charges of an element differed by 0.01 e in the median, and by about 0.3 e at most, in perchlorates, where our DFT code's match a calculation with all the electrons."}, "notes": ["Sites are numbered by element in the order of the structure's list, and are given only where an element's atoms differ by 0.05 e or more.", "A Bader charge is not an oxidation state: in a salt it's usually smaller, and in an alloy it also counts how the atoms share the space.", "Our own script averages the atoms' charges, and gives any maximum of the density on a bond between two like atoms of a non-metal or metalloid to those atoms.", "The remaining notes are on the crystal's structure and ground state.", "In a crystal of molecules, the gap in r²SCAN+rVV10 was typically 35 to 45% narrower than by G₀W₀ in our tests."], "values": {"mean_charges_e": {"C": 0.43, "H": 0.1, "N": -0.97, "S": -0.1}, "charges_of_unlike_sites_e": {"C1": 1.19, "C2": -0.04, "C3": 0.56, "C4": 0.67, "C5": 0.53, "C6": -0.04, "C7": 0.33, "C8": -0.02, "C9": 0.34, "C10": 0.78, "H1": 0.04, "H2": 0.06, "H3": 0.07, "H4": 0.41, "H5": 0.1, "H6": 0.07, "H7": 0.1, "H8": 0.07, "H9": 0.06, "H10": 0.03, "H11": 0.09, "H12": 0.41, "H13": 0.03, "H14": 0.02, "H15": 0.04, "H16": 0.03, "N1": -1.3, "N2": -1.29, "N3": -0.71, "N4": -0.92, "N5": -0.71, "N6": -0.92}, "mean_basin_volumes_Å3": {"C": 8.3, "H": 6.1, "N": 12.7, "S": 29.3}}, "structure": {"cell": {"a": 7.43, "b": 8.169, "c": 10.068, "alpha": 103.6, "beta": 102.48, "gamma": 92.11}, "sites": [["C", "2i", 0.0033, 0.2805, 0.1403], ["C", "2i", 0.0974, 0.0964, 0.7453], ["C", "2i", 0.109, 0.969, 0.8302], ["C", "2i", 0.1475, 0.4292, 0.2017], ["C", "2i", 0.2339, 0.8684, 0.0327], ["C", "2i", 0.2372, 0.9909, 0.9579], ["C", "2i", 0.2409, 0.7664, 0.5228], ["C", "2i", 0.3644, 0.8827, 0.1707], ["C", "2i", 0.3672, 0.5212, 0.7792], ["C", "2i", 0.4498, 0.6175, 0.3871], ["H", "2i", -0.0103, 0.0528, 0.6492], ["H", "2i", 0.0658, 0.2176, 0.8054], ["H", "2i", 0.0913, 0.7589, 0.5098], ["H", "2i", 0.132, 0.4166, 0.3961], ["H", "2i", 0.133, 0.5204, 0.1372], ["H", "2i", 0.2281, 0.1201, 0.7168], ["H", "2i", 0.2443, 0.4594, 0.7007], ["H", "2i", 0.2937, 0.8888, 0.5138], ["H", "2i", 0.2888, 0.883, 0.2525], ["H", "2i", 0.3058, 0.752, 0.6271], ["H", "2i", 0.333, 0.1039, 1.0004], ["H", "2i", 0.3311, 0.2728, 0.2646], ["H", "2i", 0.3504, 0.6544, 0.8182], ["H", "2i", 0.3867, 0.4627, 0.8683], ["H", "2i", 0.4453, 0.7732, 0.1654], ["H", "2i", 0.4587, 0.9975, 0.2029], ["N", "2i", 0.0111, 0.1694, 0.219], ["N", "2i", 0.1112, 0.7302, 0.9829], ["N", "2i", 0.1262, 0.5096, 0.3425], ["N", "2i", 0.2793, 0.6303, 0.4136], ["N", "2i", 0.3275, 0.3607, 0.2061], ["N", "2i", 0.4721, 0.488, 0.2812], ["S", "2i", 0.3721, 0.237, 0.518]], "relaxed_in": "r²SCAN+rVV10", "starting_structure": "a measured one from the Crystallography Open Database"}, "ground_state": {"method": "r²SCAN+rVV10", "program": "our DFT code", "energy_above_hull_meV_per_atom": 222, "magnetic_order": "none"}, "notes_on_the_results": {"notes": ["The remaining notes are on the crystal's structure and ground state.", "Its volume ends 9% smaller than in the measured structure from which it began. The calculation leaves out thermal and zero-point expansion."]}, "run_times": {"this_property": ["Our DFT code, r²SCAN+rVV10 single point with Bader charges (66 atoms, 75 k-points): 29 s on 16 vCPUs (AMD EPYC)."]}}